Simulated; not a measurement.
{"formula": "La4Ru2Pd", "space_group": "Fdd2", "property": "Mössbauer parameters", "of": {"nucleus": "99Ru"}, "method": {"name": "r²SCAN", "program": "dft", "known_error": "In our tests its isomer shifts missed 11 measured ones by 0.06 mm/s on average, of a range of 1.9."}, "notes": ["The parameters are for atoms at rest. Velocities are for the γ ray of 89.4 keV. The coupling is eQVzz, for the excited level's tabulated quadrupole moment Q of +231 mb (Stone, IAEA, INDC(NDS)-0833, 2021).", "The isomer shift is against Ru metal, from the density at the nucleus by a straight line that is fitted to the measured shifts of 11 sites. Four of those are complex ions, which we calculated in salts of our own choice. We haven't compared this nucleus's calculated couplings with measured ones."], "values": {"sites": {"Ru": {"isomer_shift_mm_per_s": 0.03, "quadrupole_coupling_mm_per_s": -0.82, "Vzz_1e21_V_per_m2": -10.5, "asymmetry": 0.29, "Vzz_axis": "at 87° to its shortest bond (to La)"}}}, "structure": {"cell": {"a": 12.971, "b": 13.01, "c": 8.799}, "sites": [["La", "16b", 0.0747, 0.1175, 0], ["La", "16b", 0.12, 0.1901, 0.5902], ["Ru", "16b", 0.0639, 0.2121, 0.3205], ["Pd", "8a", 0, 0, 0.6536]], "relaxed_in": "r²SCAN", "starting_structure": "a calculated one from the Alexandria database"}, "ground_state": {"method": "r²SCAN", "program": "dft", "energy_above_hull_meV_per_atom": 32, "magnetic_order": "none"}, "notes_on_the_results": {"notes": ["By Löwdin's projections, Ru's d orbitals hold 7.57 electrons, and dxy + dx²−y² − (dxz + dyz)/2 − dz² is −0.09, with z along the axis of Vzz. These counts move charge from anions to cations, so they compare only between sites with like neighbours, and to about 0.03 electron. A positive imbalance makes Vzz more positive, but uneven p orbitals, which aren't counted, often outweigh it.", "The remaining notes are on the crystal's structure and ground state.", "The crystal's relaxation began in space group Cc with 14 atoms in the primitive cell, and ended within 0.03 Å of the higher symmetry of space group Fdd2."]}, "run_times": {"this_property": ["r²SCAN single point with electric field gradients, 2 runs (14 atoms): 34 s (256 k-points) and 72 s (8×8×8 k-mesh) on 16 vCPUs (AMD EPYC).", "r²SCAN single point (14 atoms, 256 k-points): 55 s on 16 vCPUs (AMD EPYC).", "Together these used 43 vCPU-minutes."]}}